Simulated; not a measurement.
{"formula": "ScMoB2", "space_group": "Pmc2_1", "property": "Bader charges", "method": {"name": "r²SCAN, with Bader's analysis of the density", "program": "our DFT code", "known_error": "In our tests on over 100 crystals, our DFT code's and VASP's mean charges of an element differed by 0.01 e in the median, and by about 0.3 e at most, in perchlorates, where our DFT code's match a calculation with all the electrons."}, "notes": ["Sites are numbered by element in the order of the structure's list, and are given only where an element's atoms differ by 0.05 e or more.", "A Bader charge is not an oxidation state: in a salt it's usually smaller, and in an alloy it also counts how the atoms share the space.", "Our own script averages the atoms' charges, and gives any maximum of the density on a bond between two like atoms of a non-metal or metalloid to those atoms.", "Electrons between the atoms, as in an electride, count as an atom's unless the density has a maximum there."], "structure": {"cell": {"a": 3.108, "b": 4.809, "c": 6.133}, "sites": [["Sc", "2a", 0, 0.1287, 0], ["Mo", "2b", 0.5, 0.3863, 0.3501], ["B", "2a", 0, 0.3603, 0.6351], ["B", "2b", 0.5, 0.1806, 0.6936]], "relaxed_in": "r²SCAN", "starting_structure": "a calculated one from the Alexandria database"}, "values": {"mean_charges_e": {"Sc": 1.55, "Mo": 0.4, "B": -0.97}, "charges_of_unlike_sites_e": {"B1": -0.85, "B2": -1.09}, "mean_basin_volumes_Å3": {"Sc": 9.4, "Mo": 15.8, "B": 10.3}}, "ground_state": {"method": "r²SCAN", "program": "our DFT code", "energy_above_hull_meV_per_atom": 62, "magnetic_order": "none"}, "run_times": {"this_property": ["Our DFT code, r²SCAN single point with Bader charges (8 atoms, 960 k-points): 24 s on 4 vCPUs (AMD EPYC)."]}}